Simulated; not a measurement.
{"formula": "MnFeAl", "space_group": "P4/nmm", "property": "plasma frequency and Fermi velocity", "method": {"name": "r²SCAN", "program": "The DFT code and BoltzTraP2 26.3.1", "known_error": "In our tests on 28 metals, its plasma frequencies missed the measured ones by 13% in the median and were mostly too high, most of all in the magnets Fe and FeSn, at 1.7 and 2.6 times the measured."}, "notes": ["BoltzTraP2 interpolated the bands from 816 irreducible k-points. The sums over the Fermi surface are at 300 K, without spin–orbit coupling. The plasma frequency is Drude's, unscreened. All electrons are taken to have one mean free path λ, which isn't calculated. Correlations that make electrons heavier are left out.", "These are the figures of the magnetic order that is given, and can change much with that order.", "The remaining notes are on the crystal's structure and ground state.", "r²SCAN puts the magnetic metals Cr, Fe and Co too low in energy beside many of their compounds, so one that has been made can seem unstable, most of all where that element is among its competing phases.", "r²SCAN can give a metal moments that are too large, or that the real one lacks, and can choose the wrong order.", "r²SCAN's large moments on Mn made several metals' volumes over 5% too large in our tests."], "structure": {"origin_choice": 2, "cell": {"a": 3.005, "c": 8.894}, "sites": [["Mn", "2c", 0.25, 0.25, 0.0848], ["Fe", "2c", 0.25, 0.25, 0.4309], ["Al", "2c", 0.25, 0.25, 0.7292]], "relaxed_in": "r²SCAN", "starting_structure": "a calculated one from the Alexandria database"}, "values": {"plasma_frequency_eV": 3.76, "rms_fermi_velocity_1e5_m_per_s": 3.93, "resistivity_times_mean_free_path_1e-16_ohm_m2": 16.4, "lowest_plasma_frequency_eV": 2.48, "highest_plasma_frequency_eV": 4.26, "resistivity_times_mean_free_path_along_best_axis_1e-16_ohm_m2": 13.8, "resistivity_times_mean_free_path_along_worst_axis_1e-16_ohm_m2": 25.9}, "ground_state": {"method": "r²SCAN", "program": "dft", "energy_above_hull_meV_per_atom": 45, "magnetic_order": "antiferromagnetic"}, "notes_on_the_results": {"notes": ["The plasma frequency is 4.26 eV in the ab plane and 2.48 along c, with a root mean square of 3.76.", "The resistivity times λ is 13.8 × 10⁻¹⁶ Ω m² in the ab plane and 25.9 along c, with a harmonic mean of 16.4."]}, "run_times": {"this_property": ["r²SCAN single point with band energies, 8 runs (12 atoms, 512 k-points, spin-polarised): from 10 s (bands at 63 k-points) to 27 s (bands at 320 k-points) on 16 vCPUs (AMD EPYC), summing to 2.9 min.", "BoltzTraP2, band interpolation and Boltzmann transport, 4 runs (12 atoms, 20 bands): from 7 s (63 irreducible k-points) to 18 s (816 irreducible k-points) on 4 vCPUs (Intel Xeon), summing to 45 s.", "Together these used 49 vCPU-minutes."]}}